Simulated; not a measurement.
{"material": "amorphous SiO₂/largely crystalline HfO₂ with an oxide layer of 75% Sc and 25% Bi", "family": "dipole layers between amorphous silica and largely crystalline hafnia", "design": {"dopant": "Bi", "codopant": "Sc", "share": 75}, "added_cations_1e14_per_cm2": {"Bi": 1.81, "Sc": 5.44}, "method": "Learned potentials made this structure. NEP89 quenched the two films, and PET-MAD relaxed them, and then, with every mass set to 25 u, melted the middle of the stack at 5000 K, held it at 3200 K for 4.5 ps, cooled it to 1400 K in 9 ps and then to 100 K, and relaxed it. r²SCAN at 500 eV (PAW, Γ point, dipole correction) then relaxed it for up to 12 steps, towards 0.12 eV/Å. Atoms tagged 0 stayed where the potentials put them, and those tagged 2 moved as one body. The undoped stacks' and crystalline oxides' values were calculated beforehand in the DFT code, with the same PAW files. A threshold shift is the vacuum step of a blank, which is the same stack with a layer of HfO₂, less this stack's.", "check_against_measurements": "This method missed its check: for six elements, differences between mean shifts were 0.32 V off, where 0.25 was allowed and predicting no change gives 0.44. That supports a large change's direction, and not its size. The other quantities are unchecked. No measured shift was compared for Bi. Measured with Sc alone, in other stacks: −0.05 V for a whole film of its oxide, with fixed charge taken out (Adachi et al., ECS Transactions 11(4), 157, 2007).", "limits": "There is no silicon channel, gate metal or fixed charge, and the layer was put at the interface by hand. The potentials have no explicit long-range electrostatics. PET-MAD's energies favour large dipoles more than r²SCAN's do, so it probably exaggerates differences between layers. The slab's free faces can set its gap. The melt's height is fixed by an assumed volume for each oxide, which the added thickness mostly repeats.", "note": "This is one small glass. Its step scatters from glass to glass by 0.6 to 1.2 V, depending on the layer, so only the mean of many is a prediction. A state's shares are as the DFT code divides it among the atoms, and another division would give other shares.", "zero_of_the_shifts": "The blank only adds HfO₂ to HfO₂, which should shift nothing, yet its vacuum step lies 0.26 ± 0.05 V from that of the stack with no layer, for an unknown cause. So the zero of these shifts is unsure by about that much, and those from the blank were mostly more negative than the measured ones.", "threshold_shift_of_all_cells_V": {"mean": -0.292, "standard_error": 0.066, "cells": 126, "mean_from_the_stack_with_no_layer": -0.022}, "r2SCAN": {"vacuum_step_hafnia_less_silica_eV": -1.342, "slab_gap_eV": 3.784, "highest_filled_state_shares": {"O": 0.95, "Si": 0.03, "Hf": 0.01, "Sc": 0.01, "Bi": 0.0}, "lowest_empty_state_shares": {"O": 0.42, "Si": 0.02, "Hf": 0.0, "Sc": 0.06, "Bi": 0.49}, "threshold_shift_V": -0.229, "largest_force_left_eV_per_angstrom": 0.166, "dopants": {"Bi": {"effective_coordination_number": 3.21, "oxygen_bond_angstrom": 2.167, "share_of_its_oxygens_on_Si": 0.67, "share_of_its_oxygens_on_Hf": 0.0}, "Sc": {"effective_coordination_number": 4.6, "oxygen_bond_angstrom": 2.063, "share_of_its_oxygens_on_Si": 0.52, "share_of_its_oxygens_on_Hf": 0.43}}, "Si_O_Si_bridges": 38, "oxygens_on_one_Si": 20, "O_O_bonds": 0}, "structure_from_the_learned_potentials": {"cell_angstrom": [10.5, 10.5, 29.0], "elements": "O Si Si O O Si Si O O Si O O O O O O Si Si O O O O O Si O O O O O Si O O Si Si Si O O O O O Si O Si O O Si O Si O O O O O O Si Si Si O Si O Si O O O O O Si Si Si O O O O O O O Hf O O Hf Hf O Hf O Hf O O Hf O O O Hf O O Hf O Hf O O Hf O O O O Hf O O O Hf Hf O O O Hf O Hf O Hf O O O Hf O Hf O Hf O O O Hf O O Hf O O Hf O Hf O O O Hf O O Sc O O O O Sc O O O Sc Sc Bi O O Sc O Sc Bi O O", "tags": "01110110100100100000110011110000010110001101001101000110001101001101100012212112121121211212222111121122221221122221211121122112121112212211212211111111111111111111", "positions_angstrom": [[3.617, 1.126, 7.496], [9.328, 1.224, 15.269], [6.469, 10.199, 11.123], [7.386, 0.453, 9.916], [2.63, 7.328, 5.669], [8.867, 8.554, 12.375], [4.987, 3.263, 16.419], [6.095, 4.151, 5.906], [8.057, 6.577, 16.1], [1.507, 3.139, 6.292], [9.418, 0.23, 6.123], [1.338, 8.169, 14.332], [2.141, 4.634, 6.053], [0.182, 6.115, 6.115], [5.95, 3.396, 10.399], [10.441, 2.784, 5.96], [6.279, 2.517, 6.096], [1.749, 6.162, 6.445], [7.219, 9.412, 6.975], [8.988, 1.961, 8.046], [4.165, 1.894, 16.833], [9.318, 7.668, 11.06], [2.459, 2.173, 5.395], [8.832, 9.543, 7.076], [7.938, 4.709, 11.461], [1.326, 7.899, 9.878], [8.431, 7.73, 13.727], [0.757, 3.303, 12.027], [9.32, 8.074, 6.679], [2.61, 7.685, 8.765], [4.846, 8.746, 6.436], [6.202, 2.205, 7.695], [6.778, 5.261, 6.897], [7.414, 7.65, 15.073], [9.443, 6.507, 7.051], [10.019, 1.159, 10.456], [5.685, 0.885, 11.824], [1.699, 2.822, 7.887], [9.465, 6.393, 8.682], [7.808, 2.2, 5.645], [0.727, 9.66, 13.948], [7.611, 9.465, 12.004], [3.26, 8.761, 6.212], [0.374, 5.653, 10.916], [5.09, 1.649, 5.38], [9.194, 1.832, 6.421], [2.629, 1.798, 10.024], [1.863, 6.611, 14.525], [9.324, 9.931, 8.574], [5.979, 7.092, 14.564], [3.969, 6.852, 9.078], [2.619, 8.9, 7.69], [6.53, 4.688, 8.396], [3.009, 6.387, 15.677], [6.359, 4.756, 11.28], [3.077, 2.262, 8.523], [6.088, 8.315, 7.342], [6.265, 6.781, 6.852], [10.401, 6.954, 10.029], [4.97, 1.044, 14.513], [3.602, 1.123, 5.865], [5.452, 4.507, 12.614], [8.343, 5.433, 6.552], [1.749, 6.509, 8.053], [5.277, 8.885, 11.092], [10.183, 9.43, 12.719], [5.746, 3.326, 8.773], [8.914, 0.826, 9.326], [5.223, 7.554, 10.109], [5.972, 8.356, 8.975], [3.092, 10.142, 5.362], [4.138, 3.494, 8.623], [10.368, 10.447, 15.128], [0.279, 7.884, 21.614], [0.327, 9.635, 23.569], [3.983, 7.925, 17.879], [1.693, 9.633, 22.094], [1.51, 4.483, 17.89], [4.208, 2.579, 19.48], [6.942, 2.626, 22.113], [5.234, 7.831, 19.487], [5.531, 0.881, 21.624], [6.506, 0.653, 15.677], [1.706, 0.905, 18.164], [9.534, 4.378, 23.205], [9.209, 10.313, 19.253], [8.386, 9.631, 23.634], [0.141, 4.402, 19.442], [9.411, 5.998, 19.596], [8.053, 4.376, 21.826], [6.784, 2.559, 19.83], [6.942, 6.128, 22.112], [3.129, 9.631, 23.629], [8.388, 6.131, 23.634], [1.693, 2.632, 22.092], [6.658, 9.595, 19.954], [2.616, 9.451, 17.945], [3.198, 2.631, 12.733], [9.515, 2.591, 19.411], [6.945, 9.628, 22.108], [2.81, 10.061, 16.107], [6.862, 4.511, 18.127], [5.572, 2.627, 23.585], [5.526, 4.376, 21.626], [1.692, 6.133, 22.094], [2.808, 7.884, 21.81], [1.415, 6.119, 19.961], [8.056, 7.878, 21.821], [9.532, 7.88, 23.204], [5.363, 0.886, 19.532], [6.414, 0.521, 17.806], [5.528, 7.872, 21.626], [8.387, 2.626, 23.638], [9.534, 0.88, 23.203], [5.573, 6.125, 23.585], [5.372, 4.434, 19.5], [0.276, 4.382, 21.613], [0.256, 0.929, 19.569], [6.648, 7.786, 18.097], [9.366, 4.295, 17.553], [0.329, 2.633, 23.57], [2.638, 2.718, 18.05], [4.309, 4.295, 17.541], [4.275, 4.381, 23.206], [5.571, 9.629, 23.575], [0.198, 7.73, 19.482], [4.144, 6.022, 19.513], [2.81, 0.881, 21.808], [9.2, 7.992, 18.141], [4.275, 7.88, 23.206], [6.643, 6.153, 20.008], [1.288, 9.531, 19.916], [7.812, 9.487, 18.145], [2.806, 4.385, 21.81], [0.328, 6.131, 23.571], [7.98, 2.788, 18.062], [0.281, 0.886, 21.612], [4.276, 0.88, 23.205], [0.63, 5.575, 14.746], [1.498, 2.756, 19.941], [8.059, 0.879, 21.818], [8.014, 6.226, 18.087], [3.13, 2.632, 23.621], [3.13, 6.134, 23.626], [0.393, 4.017, 16.018], [2.766, 6.02, 13.212], [7.268, 9.172, 15.853], [1.434, 7.78, 17.884], [1.887, 2.69, 16.073], [4.622, 5.75, 14.282], [7.953, 1.019, 14.403], [4.075, 9.885, 19.391], [8.726, 1.182, 16.831], [5.114, 2.36, 12.943], [2.909, 1.172, 15.078], [2.615, 4.329, 11.631], [9.89, 2.695, 14.94], [4.718, 3.872, 14.967], [1.235, 1.397, 11.44], [6.536, 2.699, 16.405], [2.878, 6.26, 17.854], [9.744, 4.789, 12.54], [5.846, 6.228, 10.756], [1.758, 0.289, 13.366]]}, "structure_after_r2SCAN": {"cell_angstrom": [10.5, 10.5, 29.0], "elements": "O Si Si O O Si Si O O Si O O O O O O Si Si O O O O O Si O O O O O Si O O Si Si Si O O O O O Si O Si O O Si O Si O O O O O O Si Si Si O Si O Si O O O O O Si Si Si O O O O O O O Hf O O Hf Hf O Hf O Hf O O Hf O O O Hf O O Hf O Hf O O Hf O O O O Hf O O O Hf Hf O O O Hf O Hf O Hf O O O Hf O Hf O Hf O O O Hf O O Hf O O Hf O Hf O O O Hf O O Sc O O O O Sc O O O Sc Sc Bi O O Sc O Sc Bi O O", "tags": "01110110100100100000110011110000010110001101001101000110001101001101100012212112121121211212222111121122221221122221211121122112121112212211212211111111111111111111", "positions_angstrom": [[3.617, 1.126, 7.496], [9.653, 0.899, 15.164], [6.444, 10.145, 11.031], [7.368, 0.394, 9.832], [2.63, 7.328, 5.669], [8.9, 8.57, 12.167], [5.366, 2.972, 16.041], [6.095, 4.151, 5.906], [8.225, 6.25, 15.617], [1.507, 3.139, 6.292], [9.418, 0.23, 6.123], [1.576, 7.997, 13.919], [2.141, 4.634, 6.053], [0.182, 6.115, 6.115], [6.003, 3.37, 10.383], [10.441, 2.784, 5.96], [6.279, 2.517, 6.096], [1.749, 6.162, 6.445], [7.219, 9.412, 6.975], [8.988, 1.961, 8.046], [4.543, 1.614, 16.501], [9.274, 7.826, 10.781], [2.459, 2.173, 5.395], [8.832, 9.543, 7.076], [8.152, 4.782, 11.003], [1.348, 7.925, 9.858], [8.564, 7.471, 13.332], [0.781, 3.273, 11.904], [9.32, 8.074, 6.679], [2.61, 7.685, 8.765], [4.846, 8.746, 6.436], [6.202, 2.205, 7.695], [6.778, 5.261, 6.897], [7.588, 7.403, 14.696], [9.443, 6.507, 7.051], [9.949, 1.159, 10.451], [5.584, 0.866, 11.538], [1.699, 2.822, 7.887], [9.465, 6.393, 8.682], [7.808, 2.2, 5.645], [0.938, 9.486, 13.666], [7.606, 9.518, 12.001], [3.26, 8.761, 6.212], [0.38, 5.77, 10.963], [5.09, 1.649, 5.38], [9.194, 1.832, 6.421], [2.618, 1.782, 9.999], [2.105, 6.452, 14.124], [9.324, 9.931, 8.574], [6.092, 6.988, 14.252], [3.969, 6.852, 9.078], [2.619, 8.9, 7.69], [6.53, 4.688, 8.396], [3.161, 6.151, 15.336], [6.574, 4.782, 11.11], [3.077, 2.262, 8.523], [6.088, 8.315, 7.342], [6.265, 6.781, 6.852], [10.408, 6.996, 9.968], [5.225, 0.918, 14.093], [3.602, 1.123, 5.865], [5.936, 4.495, 12.556], [8.343, 5.433, 6.552], [1.749, 6.509, 8.053], [5.286, 8.81, 11.107], [10.25, 9.38, 12.563], [5.746, 3.326, 8.773], [8.878, 0.816, 9.298], [5.225, 7.522, 10.092], [5.972, 8.356, 8.975], [3.092, 10.142, 5.362], [4.138, 3.494, 8.623], [10.725, 10.174, 14.979], [0.706, 7.718, 21.083], [0.754, 9.47, 23.038], [4.31, 7.723, 17.412], [2.12, 9.468, 21.563], [1.881, 4.302, 17.434], [4.594, 2.405, 19.071], [7.369, 2.461, 21.582], [5.599, 7.681, 18.981], [5.958, 0.716, 21.093], [6.688, 0.325, 15.239], [2.031, 0.734, 17.646], [9.961, 4.212, 22.674], [9.806, 9.686, 18.971], [8.813, 9.465, 23.103], [0.515, 4.305, 18.976], [9.797, 5.927, 19.145], [8.48, 4.211, 21.295], [7.21, 2.349, 19.263], [7.369, 5.962, 21.581], [3.556, 9.466, 23.097], [8.815, 5.965, 23.103], [2.12, 2.467, 21.56], [7.112, 9.478, 19.464], [3.004, 9.286, 17.484], [3.373, 2.76, 12.558], [9.912, 2.384, 18.916], [7.372, 9.463, 21.577], [3.2, 9.844, 15.628], [7.214, 4.332, 17.601], [5.999, 2.461, 23.054], [5.953, 4.211, 21.095], [2.119, 5.968, 21.563], [3.235, 7.718, 21.279], [1.814, 5.996, 19.399], [8.483, 7.713, 21.29], [9.959, 7.714, 22.673], [5.741, 0.703, 19.008], [6.647, 0.116, 17.273], [5.955, 7.707, 21.094], [8.814, 2.461, 23.107], [9.961, 0.715, 22.672], [6.0, 5.96, 23.054], [5.746, 4.267, 18.997], [0.703, 4.216, 21.082], [0.601, 0.71, 19.045], [7.026, 7.65, 17.631], [9.756, 4.221, 17.166], [0.756, 2.467, 23.039], [3.01, 2.537, 17.637], [4.684, 4.044, 17.116], [4.702, 4.215, 22.675], [5.998, 9.464, 23.044], [0.457, 7.729, 18.942], [4.539, 5.852, 19.051], [3.237, 0.716, 21.277], [9.55, 7.763, 17.442], [4.702, 7.714, 22.675], [7.051, 5.968, 19.479], [1.803, 9.398, 19.428], [8.252, 9.314, 17.688], [3.233, 4.22, 21.279], [0.755, 5.965, 23.04], [8.4, 2.681, 17.575], [0.708, 0.721, 21.081], [4.703, 0.714, 22.674], [0.865, 5.401, 14.262], [1.874, 2.571, 19.437], [8.486, 0.714, 21.287], [8.363, 6.056, 17.634], [3.556, 2.466, 23.09], [3.556, 5.968, 23.094], [0.822, 3.861, 15.63], [3.062, 5.919, 12.853], [7.567, 8.916, 15.406], [1.739, 7.704, 17.398], [2.321, 2.558, 15.638], [4.84, 5.554, 14.036], [8.322, 0.759, 14.246], [4.497, 9.672, 18.932], [9.141, 0.741, 16.756], [5.293, 2.437, 12.654], [3.219, 0.989, 14.647], [2.596, 4.263, 11.342], [10.158, 2.411, 14.974], [5.052, 3.604, 14.618], [1.182, 1.336, 11.349], [6.909, 2.376, 16.024], [3.104, 6.122, 17.542], [9.729, 4.755, 12.419], [5.872, 6.185, 10.669], [1.9, 0.167, 13.057]]}, "run_times": ["melt and quench of 2 cells with the learned potential PET-MAD, 64 runs (164 atoms): 3,296 to 5,388 s each on 4 vCPUs (AMD EPYC).", "r²SCAN relaxation, 126 runs (164 atoms): 92 to 1,962 s each on 16 vCPUs (AMD EPYC, Intel Xeon).", "HSE06 single point, 4 runs (164 atoms): 405 to 858 s each on 16 vCPUs (AMD EPYC, Intel Xeon)."]}